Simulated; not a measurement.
{"formula": "BaHfS3", "space_group": "C2/m", "property": "orbital make-up of the electronic states", "method": {"name": "r²SCAN+rVV10, with Löwdin's projections of the states", "program": "our DFT code", "known_error": "In our tests on 61 crystals, our DFT code and VASP agreed within 0.05 eV on a centre and 1 point on a share nine times in ten, but another choice of orbitals often changes a share by 10 to 60% of itself, and typically moves a centre by 0.1 eV, or by 0.3 for an early metal's d and 0.7 for a metal's p."}, "notes": ["Our DFT code projects the states on free atoms' orbitals, made orthogonal by Löwdin's method, and our own script averages over energy, so counts and shares are approximate.", "A shell's centre is the mean energy of the middle 80% of its filled states, over all its element's atoms, and its marks are the means around their 10% and 90% points. Its count includes its share of the bonds, so a formally empty shell has one too.", "Energies are from the valence-band top, and states are counted down to −17 eV. A shell may have gaps between its marks, so its centre is a mean and needn't be a level. Weight in a distant band can pull a mark far out, and the centre too.", "The shares of the highest filled and the lowest empty state are means over any states that are degenerate with them. Those within 0.3 eV can differ, since a flatter band nearby can outweigh that state.", "The rest of the states lies in shells that aren't named, such as most elements' outer s, or in no orbital, as between the atoms. Most metals' empty p shells aren't projected on, so their neighbours' counts and shares take in part of that weight.", "The empty d shell of Ba is projected on for the shares, and not for the counts.", "The d shell of Ba is wide enough to take in part of the neighbours' states, so its weight in the filled states can be too high.", "These states are calculated without spin–orbit coupling, which would split Ba 5p and Hf 5d."], "caution": "The crystal's structure or ground state is in some doubt; see the notes after the results.", "values": {"filled_shells": {"Ba 5p": {"electrons_per_atom": 6.0, "centre_eV": -12.62, "lower_mark_eV": -13.2, "upper_mark_eV": -11.7}, "Hf 5d": {"electrons_per_atom": 2.7, "centre_eV": null, "lower_mark_eV": null, "upper_mark_eV": -1.7}, "S 3p": {"electrons_per_atom": 4.9, "centre_eV": -2.23, "lower_mark_eV": -3.9, "upper_mark_eV": -0.6}}, "shares_within_0.3_eV_of_the_valence_band_top_percent": {"S 3p": 94, "Hf 5d": 2, "Ba 5d": 2, "the rest": 2}, "shares_within_0.3_eV_of_the_conduction_band_bottom_percent": {"Hf 5d": 67, "S 3p": 21, "Ba 5d": 5, "the rest": 6}, "shares_of_the_highest_filled_state_percent": {"S 3p": 97, "Ba 5d": 1, "the rest": 2}, "shares_of_the_lowest_empty_state_percent": {"Hf 5d": 75, "S 3p": 14, "Ba 5d": 6, "the rest": 5}}, "structure": {"cell": {"a": 11.922, "b": 6.859, "c": 6.261, "beta": 100.09}, "sites": [["Ba", "4i", 0.3351, 0, 0.2646], ["Hf", "2a", 0, 0, 0], ["Hf", "2c", 0, 0, 0.5], ["S", "4i", 0.1699, 0, 0.8082], ["S", "8j", 0.0859, 0.2513, 0.2802]], "relaxed_in": "r²SCAN+rVV10", "starting_structure": "a calculated one from the Alexandria database"}, "ground_state": {"method": "r²SCAN+rVV10", "program": "our DFT code", "energy_above_hull_meV_per_atom": 51, "magnetic_order": "none"}, "notes_on_the_results": {"notes": ["Part of Hf 5d lies far down, among the s bands, which pull its lower mark down to −11.9 eV, and can pull its centre too, which comes out at −3.95 eV, so neither is given as a value.", "The highest energy at which Ba 5p holds most of the states is −12.41 eV, with no empty range between that and the next filled states.", "The remaining notes are on the crystal's structure and ground state.", "The crystal lies 51 meV per atom above another structure of this formula, one from the Materials Project in space group Pnma.", "At its size, the gap in r²SCAN+rVV10 is typically 20 to 40% too narrow, by our tests, and can be under half the real one."]}, "run_times": {"this_property": ["Our DFT code, r²SCAN+rVV10 single point with density of states, 2 runs (10 atoms, 5×5×5 k-mesh, 900-point k-mesh for the density of states): 36 to 38 s each on 16 vCPUs.", "Of these, the runs added for the analysis of the shells (methods run: r²SCAN+rVV10) used 9.6 vCPU-minutes.", "Of these, the runs added for the analysis of the band edges (methods run: r²SCAN+rVV10) used 10 vCPU-minutes.", "A calculation may also rest on runs that weren't added for it."]}}